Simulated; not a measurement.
{"formula": "(NH4)3Fe(PO3F)2F2", "space_group": "P2_1/m", "property": "electric field gradients and quadrupole couplings", "method": {"name": "r²SCAN+U+rVV10 (U = 2.5 eV on Fe)", "program": "dft", "known_error": "In our tests on 74 crystals, none a known magnet or with a U, 83 quadrupole couplings lay typically 10% from the measured ones, but small ones can be far off, and in four salts with nearly degenerate d orbitals Fe's Mössbauer splittings were mostly 1.6 to 3 times too large."}, "notes": ["The gradients are for atoms at rest. Vzz is the tensor's principal value of largest size. A coupling is the size of eQVzz/h, for the isotope's tabulated quadrupole moment Q (Stone, IAEA, INDC(NDS)-0833, 2021). A site's number counts its element's sites in the structure's order.", "The gradients are those of the magnetic state, whose order, uneven filling of the orbitals or slight distortion can give a site a gradient or an asymmetry that the structure's symmetry forbids. Where it makes a site's atoms differ, the largest is given. An NQR line leaves out the hyperfine field of that order, which would split it.", "Our tests had no ²H, and no ¹⁴N in a molecule. Where water or a CH₃, NH₃ or NH₄ group turns, a measured coupling is an average, and can be far smaller.", "The remaining notes are on the crystal's structure and ground state.", "In our tests on oxides, the gap in r²SCAN with a U missed measured ones by 0.5 eV on average, and was about as often too wide as too narrow.", "r²SCAN+U+rVV10 can choose the wrong magnetic order, or give one to a crystal that really has none."], "caution": "The crystal's structure or ground state is in some doubt; see the notes after the results.", "values": {"sites": {"N1": {"Vzz_1e21_V_per_m2": 1.05, "asymmetry": 0.74, "Vzz_axis": "towards a neighbouring H", "isotope": "14N", "quadrupole_coupling_size_MHz": 0.517, "highest_NQR_line_MHz": 0.484}, "N2": {"Vzz_1e21_V_per_m2": -0.56, "asymmetry": 0.51, "Vzz_axis": "towards a neighbouring H", "isotope": "14N", "quadrupole_coupling_size_MHz": 0.276, "highest_NQR_line_MHz": 0.242}, "N3": {"Vzz_1e21_V_per_m2": -0.85, "asymmetry": 0.61, "Vzz_axis": "towards a neighbouring H", "isotope": "14N", "quadrupole_coupling_size_MHz": 0.42, "highest_NQR_line_MHz": 0.379}, "H1": {"Vzz_1e21_V_per_m2": 2.37, "asymmetry": 0.02, "isotope": "2H", "quadrupole_coupling_size_MHz": 0.164, "highest_NQR_line_MHz": 0.123}, "H2": {"Vzz_1e21_V_per_m2": 2.57, "asymmetry": 0.04, "isotope": "2H", "quadrupole_coupling_size_MHz": 0.178, "highest_NQR_line_MHz": 0.135}, "H3": {"Vzz_1e21_V_per_m2": 3.08, "asymmetry": 0.0, "isotope": "2H", "quadrupole_coupling_size_MHz": 0.213, "highest_NQR_line_MHz": 0.16}, "H4": {"Vzz_1e21_V_per_m2": 2.55, "asymmetry": 0.0, "isotope": "2H", "quadrupole_coupling_size_MHz": 0.177, "highest_NQR_line_MHz": 0.132}, "H5": {"Vzz_1e21_V_per_m2": 3.39, "asymmetry": 0.03, "isotope": "2H", "quadrupole_coupling_size_MHz": 0.234, "highest_NQR_line_MHz": 0.177}, "H6": {"Vzz_1e21_V_per_m2": 3.44, "asymmetry": 0.01, "isotope": "2H", "quadrupole_coupling_size_MHz": 0.238, "highest_NQR_line_MHz": 0.179}, "H7": {"Vzz_1e21_V_per_m2": 3.07, "asymmetry": 0.03, "isotope": "2H", "quadrupole_coupling_size_MHz": 0.212, "highest_NQR_line_MHz": 0.161}, "H8": {"Vzz_1e21_V_per_m2": 2.83, "asymmetry": 0.02, "isotope": "2H", "quadrupole_coupling_size_MHz": 0.196, "highest_NQR_line_MHz": 0.148}, "H9": {"Vzz_1e21_V_per_m2": 2.91, "asymmetry": 0.01, "isotope": "2H", "quadrupole_coupling_size_MHz": 0.201, "highest_NQR_line_MHz": 0.151}, "Fe": {"Vzz_1e21_V_per_m2": -1.67, "asymmetry": 0.05}, "P1": {"Vzz_1e21_V_per_m2": 8.24, "asymmetry": 0.48}, "P2": {"Vzz_1e21_V_per_m2": 7.46, "asymmetry": 0.3}, "O1": {"Vzz_1e21_V_per_m2": 7.62, "asymmetry": 0.05, "isotope": "17O", "quadrupole_coupling_size_MHz": 4.72, "highest_NQR_line_MHz": 1.41}, "O2": {"Vzz_1e21_V_per_m2": 7.71, "asymmetry": 0.31, "isotope": "17O", "quadrupole_coupling_size_MHz": 4.77, "highest_NQR_line_MHz": 1.41}, "O3": {"Vzz_1e21_V_per_m2": 9.54, "asymmetry": 0.28, "isotope": "17O", "quadrupole_coupling_size_MHz": 5.9, "highest_NQR_line_MHz": 1.74}, "O4": {"Vzz_1e21_V_per_m2": 9.39, "asymmetry": 0.38, "isotope": "17O", "quadrupole_coupling_size_MHz": 5.81, "highest_NQR_line_MHz": 1.7}, "F1": {"Vzz_1e21_V_per_m2": 7.0, "asymmetry": 0.1}, "F2": {"Vzz_1e21_V_per_m2": 4.74, "asymmetry": 0.15}, "F3": {"Vzz_1e21_V_per_m2": 16.5, "asymmetry": 0.02}, "F4": {"Vzz_1e21_V_per_m2": 16.4, "asymmetry": 0.03}}}, "structure": {"cell": {"a": 7.945, "b": 5.239, "c": 12.054, "beta": 104.55}, "sites": [["N", "2e", 0.1409, 0.25, 0.4289], ["N", "2e", 0.3746, 0.25, 0.0767], ["N", "2e", 0.7685, 0.25, 0.7568], ["H", "2e", 0.2307, 0.25, 0.3788], ["H", "2e", 0.2656, 0.25, 0.1093], ["H", "2e", 0.3358, 0.25, 0.9889], ["H", "2e", 0.6542, 0.25, 0.7832], ["H", "2e", 0.7402, 0.25, 0.6699], ["H", "2e", 1.0169, 0.25, 0.3791], ["H", "4f", 0.1619, 0.0947, 0.4823], ["H", "4f", 0.1612, 0.5876, 0.214], ["H", "4f", 0.446, 0.0887, 0.1058], ["Fe", "2e", 0.2452, 0.25, 0.7399], ["P", "2e", 0.5968, 0.25, 0.3773], ["P", "2e", 0.8835, 0.25, 0.1232], ["O", "2e", 0.0775, 0.25, 0.1693], ["O", "2e", 0.4092, 0.25, 0.3165], ["O", "4f", 0.2069, 0.5095, 0.8532], ["O", "4f", 0.2996, 0.5123, 0.6342], ["F", "2e", 0.0144, 0.25, 0.6458], ["F", "2e", 0.4864, 0.25, 0.8395], ["F", "2e", 0.6051, 0.25, 0.5114], ["F", "2e", 0.8491, 0.25, -0.0122]], "relaxed_in": "r²SCAN+U+rVV10 (U = 2.5 eV on Fe)", "starting_structure": "a calculated one from the Materials Cloud three-dimensional crystals database, as copied in the data set Massive Atomic Diversity"}, "ground_state": {"method": "r²SCAN+U+rVV10", "program": "dft", "energy_above_hull_meV_per_atom": 0, "magnetic_order": "antiferromagnetic"}, "notes_on_the_results": {"notes": ["By Löwdin's projections, N1's p orbital along the axis of Vzz holds 1.38 electrons, and the two across it 1.42 each on average; N2's p orbital along the axis of Vzz holds 1.42 electrons, and the two across it 1.40 each on average; N3's p orbital along the axis of Vzz holds 1.43 electrons, and the two across it 1.40 each on average. These counts move charge from anions to cations, so they compare only between sites with like neighbours, and to about 0.03 electron. In our tests an imbalance of under 0.2 electron followed the gradient poorly.", "The remaining notes are on the crystal's structure and ground state.", "The crystal's relaxation moved far from the starting structure."]}, "run_times": {"this_property": ["r²SCAN+U+rVV10 single point with electric field gradients (112 atoms, 48 k-points, spin-polarised): 2.6 min on 16 vCPUs (AMD EPYC).", "r²SCAN+U+rVV10 single point (112 atoms, 48 k-points, spin-polarised): 4.2 min on 16 vCPUs (AMD EPYC).", "Together these used 1.8 vCPU-hours."]}}